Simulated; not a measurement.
{"formula": "SrB6", "space_group": "Pm-3m", "property": "relaxed structure and ground state", "method": {"name": "PBE", "program": "VASP 6.6.1", "in_general": "The crystal is relaxed with density functional theory in VASP, a plane-wave PAW code, using PBE, a GGA functional, with spin. DFT starts from a learned potential's guess (PET-MAD or PET-OMat) where that lies near the starting structure, and from the starting structure too where the guess goes far. A few collinear magnetic orders are tried wherever a moment survives, and the relaxation keeps the starting symmetry unless such an order lowers it. All this is at 0 K, for perfectly ordered crystals, without zero-point energy, spin–orbit coupling, a Hubbard U or long-range dispersion forces. VASP gives the energies, forces and stresses, and our own optimiser moves the atoms and the cell, with the stress corrected for the finite cutoff."}, "values": {"volume_Å3_per_atom": 10.55, "density_g_per_cm3": 3.43, "formation_energy_eV_per_atom": -0.453, "band_gap_eV": 0.0, "magnetic_order": "none"}, "structure": {"cell": {"a": 4.196}, "sites": [["Sr", "1a", 0, 0, 0], ["B", "6f", 0.203, 0.5, 0.5]], "relaxed_in": "PBE", "starting_structure": "a measured one from the Crystallography Open Database", "before_relaxation": {"space_group": "Pm-3m", "cell": {"a": 4.19}, "sites": [["Sr", "1a", 0, 0, 0], ["B", "6f", 0.207, 0.5, 0.5]]}}, "measured": ["Measured at an unlisted temperature: a = 4.190 Å (Wyckoff, The Structure of Crystals, supplement to the second edition, 1935; COD 5910016). Cells that old were often given in kX units, and so may be 0.2% too short. The relaxed volume is 0.4% larger. In the measured cell, the relaxed fractional coordinates put every atom within 0.02 Å of its measured place."], "notes_on_the_results": {"notes": ["Relaxed SrB₆: space group Pm-3m, 7 atoms in the primitive cell, 10.55 Å³ per atom, 3.43 g/cm³", "Neighbours: Sr has 24 B at 3.09 Å. B has 5 B (1 at 1.70 and 4 at 1.76 Å) and 4 Sr at 3.09 Å.", "Formation energy: −0.453 eV per atom, from fcc Sr (space group Fm-3m) and α-rhombohedral B (space group R-3m).", "Magnetism: no moments survive from a start with parallel spins.", "Band gap (PBE): none, or under 0.05 eV, as the valence and conduction bands touch or nearly do. The density of states at the Fermi level, averaged over about 0.1 eV, is under 0.02 per eV per atom."]}, "run_times": {"this_calculation": ["The learned potential PET-MAD, first guess at the structure, which DFT may not use (7 atoms): 11 s on 4 vCPUs (Intel Xeon).", "VASP, PBE single point, 2 runs (7 atoms): 11 s (54 k-points, spin-polarised, light settings) and 21 s (686 k-points) on 16 vCPUs.", "The learned potential PET-OMat, finite-difference Hessian to precondition DFT's relaxation, 2 runs (7 atoms): 10 s each on 4 vCPUs.", "VASP, PBE relaxation, 2 runs (7 atoms, 2 steps): 13 s (128 k-points) and 19 s (256 k-points) on 16 vCPUs.", "VASP, PBE single point with band energies (7 atoms, 686 k-points, bands at 325 k-points): 43 s on 16 vCPUs (Intel Xeon).", "Together these used 31 vCPU-minutes."]}}